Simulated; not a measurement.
{"formula": "MgSn4As5", "space_group": "P3m1", "property": "electric field gradients and quadrupole couplings", "method": {"name": "r²SCAN+rVV10", "program": "dft", "known_error": "In our tests on 74 crystals, 83 quadrupole couplings of various elements lay typically 10% from the measured ones, and within 25% four times in five, though small ones can be far off."}, "notes": ["The gradients are for atoms at rest. Vzz is the tensor's principal value of largest size. A coupling is the size of eQVzz/h, for the isotope's tabulated quadrupole moment Q (Stone, IAEA, INDC(NDS)-0833, 2021). A site's number counts its element's sites in the structure's order.", "Spin–orbit coupling is left out, which can move the gradients at and beside Sn. In our tests it moved some heavy elements' by next to nothing, and Bi's in Bi₂Se₃ by over half."], "values": {"sites": {"Mg1": {"Vzz_1e21_V_per_m2": 2.2, "asymmetry": 0.0, "isotope": "25Mg", "quadrupole_coupling_size_MHz": 10.6, "highest_NQR_line_MHz": 3.17}, "Mg2": {"Vzz_1e21_V_per_m2": 2.75, "asymmetry": 0.0, "isotope": "25Mg", "quadrupole_coupling_size_MHz": 13.3, "highest_NQR_line_MHz": 3.98}, "Sn1": {"Vzz_1e21_V_per_m2": -7.38, "asymmetry": 0.0}, "Sn2": {"Vzz_1e21_V_per_m2": -8.93, "asymmetry": 0.0}, "Sn3": {"Vzz_1e21_V_per_m2": -8.87, "asymmetry": 0.0}, "Sn4": {"Vzz_1e21_V_per_m2": -10.6, "asymmetry": 0.0}, "Sn5": {"Vzz_1e21_V_per_m2": -3.35, "asymmetry": 0.0}, "Sn6": {"Vzz_1e21_V_per_m2": -0.83, "asymmetry": 0.0}, "Sn7": {"Vzz_1e21_V_per_m2": -0.86, "asymmetry": 0.0}, "Sn8": {"Vzz_1e21_V_per_m2": -4.04, "asymmetry": 0.0}, "As1": {"Vzz_1e21_V_per_m2": -12.3, "asymmetry": 0.0, "Vzz_axis": "along c (towards a neighbouring Mg)", "isotope": "75As", "quadrupole_coupling_size_MHz": 92.4, "highest_NQR_line_MHz": 46.2}, "As2": {"Vzz_1e21_V_per_m2": -9.77, "asymmetry": 0.0, "Vzz_axis": "along c (towards a neighbouring Mg)", "isotope": "75As", "quadrupole_coupling_size_MHz": 73.5, "highest_NQR_line_MHz": 36.7}, "As3": {"Vzz_1e21_V_per_m2": -5.34, "asymmetry": 0.0, "Vzz_axis": "along c", "isotope": "75As", "quadrupole_coupling_size_MHz": 40.2, "highest_NQR_line_MHz": 20.1}, "As4": {"Vzz_1e21_V_per_m2": -5.46, "asymmetry": 0.0, "Vzz_axis": "along c", "isotope": "75As", "quadrupole_coupling_size_MHz": 41.0, "highest_NQR_line_MHz": 20.5}, "As5": {"Vzz_1e21_V_per_m2": -10.1, "asymmetry": 0.0, "Vzz_axis": "along c", "isotope": "75As", "quadrupole_coupling_size_MHz": 75.9, "highest_NQR_line_MHz": 37.9}, "As6": {"Vzz_1e21_V_per_m2": 30.6, "asymmetry": 0.0, "Vzz_axis": "along c (towards a neighbouring Sn)", "isotope": "75As", "quadrupole_coupling_size_MHz": 230, "highest_NQR_line_MHz": 115}, "As7": {"Vzz_1e21_V_per_m2": 13.8, "asymmetry": 0.0, "Vzz_axis": "along c (towards a neighbouring Sn)", "isotope": "75As", "quadrupole_coupling_size_MHz": 104, "highest_NQR_line_MHz": 52.0}, "As8": {"Vzz_1e21_V_per_m2": 11.1, "asymmetry": 0.0, "Vzz_axis": "along c (towards a neighbouring Sn)", "isotope": "75As", "quadrupole_coupling_size_MHz": 83.5, "highest_NQR_line_MHz": 41.7}, "As9": {"Vzz_1e21_V_per_m2": 11.1, "asymmetry": 0.0, "Vzz_axis": "along c (towards a neighbouring Sn)", "isotope": "75As", "quadrupole_coupling_size_MHz": 83.8, "highest_NQR_line_MHz": 41.9}, "As10": {"Vzz_1e21_V_per_m2": 20.9, "asymmetry": 0.0, "Vzz_axis": "along c (towards a neighbouring Sn)", "isotope": "75As", "quadrupole_coupling_size_MHz": 157, "highest_NQR_line_MHz": 78.6}}}, "structure": {"cell": {"a": 4.141, "c": 41.287}, "sites": [["Mg", "1a", 0, 0, 0], ["Mg", "1a", 0, 0, 0.1714], ["Sn", "1a", 0, 0, 0.3619], ["Sn", "1a", 0, 0, 0.5778], ["Sn", "1a", 0, 0, 0.7961], ["Sn", "1b", "1/3", "2/3", 0.0949], ["Sn", "1b", "1/3", "2/3", 0.2663], ["Sn", "1b", "1/3", "2/3", 0.4828], ["Sn", "1b", "1/3", "2/3", 0.701], ["Sn", "1b", "1/3", "2/3", 0.9206], ["As", "1a", 0, 0, 0.0664], ["As", "1a", 0, 0, 0.2382], ["As", "1a", 0, 0, 0.4542], ["As", "1a", 0, 0, 0.6725], ["As", "1a", 0, 0, 0.8917], ["As", "1b", "1/3", "2/3", 0.156], ["As", "1b", "1/3", "2/3", 0.3301], ["As", "1b", "1/3", "2/3", 0.5463], ["As", "1b", "1/3", "2/3", 0.7645], ["As", "1b", "1/3", "2/3", 0.9826]], "relaxed_in": "r²SCAN+rVV10", "starting_structure": "a calculated one from the Alexandria database"}, "ground_state": {"method": "r²SCAN+rVV10", "program": "dft", "energy_above_hull_meV_per_atom": 105, "magnetic_order": "none"}, "notes_on_the_results": {"notes": ["By Löwdin's projections, As10's p orbital along the axis of Vzz holds 1.23 electrons, and the two across it 1.63 each on average; As6's p orbital along the axis of Vzz holds 1.16 electrons, and the two across it 1.70 each on average; As7's p orbital along the axis of Vzz holds 1.08 electrons, and the two across it 1.27 each on average. These counts move charge from anions to cations, so they compare only between sites with like neighbours, and to about 0.03 electron. In our tests such counts followed large changes of a gradient, but not always those of about 10%.", "At Mg1, Mg2, Sn1, Sn2, Sn3, Sn4, Sn5, Sn6, Sn7 and Sn8, a coarser mesh of k-points may change the gradient by up to a quarter, or by 0.04 × 10²¹ V/m² where it is small."]}, "run_times": {"this_property": ["r²SCAN+rVV10 single point with electric field gradients, 2 runs (20 atoms): 48 s (144 k-points) and 78 s (441 k-points) on 16 vCPUs (AMD EPYC).", "r²SCAN+rVV10 single point (20 atoms, 144 k-points): 56 s on 16 vCPUs (AMD EPYC).", "Together these used 49 vCPU-minutes."]}}